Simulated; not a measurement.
{"formula": "Cs2LiTi3F12", "space_group": "R-3m", "property": "band gap", "method": {"name": "HSE06, without phonons or spin–orbit coupling", "program": "dft", "known_error": "In our tests on 44 magnetic insulators of 3d metals, HSE06 missed the measured gap, mostly an edge of absorption, by 0.7 eV on average, and was usually too wide."}, "notes": ["Excitations within a partly filled d shell can absorb light far below this gap.", "Coordinates of k are in the reciprocal axes of the conventional cell.", "The remaining notes are on the crystal's structure and ground state.", "r²SCAN+U can choose the wrong magnetic order, or give one to a crystal that really has none.", "A U can give moments to a compound with one d electron that really has none, as it does the metal SrVO₃, and VO₂, whose ions really pair."], "caution": "The crystal's structure or ground state is in some doubt; see the notes after the results.", "values": {"band_gap_eV": 3.3, "gap_type": "direct", "valence_top_at": "zone-boundary point k = (0, 0, 1.5)", "conduction_bottom_at": "zone-boundary point k = (0, 0, 1.5)", "least_direct_gap_eV": 3.3, "sizes_of_the_largest_moments_within_atomic_spheres_μB": {"Ti": 0.69}}, "structure": {"cell": {"a": 7.504, "c": 17.696}, "sites": [["Cs", "6c", 0, 0, 0.3699], ["Li", "3a", 0, 0, 0], ["Ti", "9d", 0.5, 0, 0.5], ["F", "18h", 0.1295, 0.8705, 0.9363], ["F", "18h", 0.1315, 0.8685, 0.1916]], "relaxed_in": "r²SCAN+U (U = 1.4 eV on Ti)", "starting_structure": "a calculated one from the Alexandria database"}, "ground_state": {"method": "r²SCAN+U", "program": "dft", "energy_above_hull_meV_per_atom": 0, "band_gap_eV": 2.03, "magnetic_order": "ferromagnetic", "kind_of_order_is_decided_in_this_method": false}, "notes_on_the_results": {"notes": ["Both edges belong to the majority spin.", "The remaining notes are on the crystal's structure and ground state.", "The magnetic order is undecided, since the lowest states are too close to rank with confidence."]}, "run_times": {"this_property": ["HSE06 single point with band energies (18 atoms, 3×3×3 k-mesh, bands at 3 k-points, spin-polarised): 45 s on 16 vCPUs (Intel Xeon)."]}}